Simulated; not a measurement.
{"formula": "SiPF", "space_group": "P3m1", "property": "orbital make-up of the electronic states", "method": {"name": "r²SCAN+rVV10, with Löwdin's projections of the states", "program": "our DFT code", "known_error": "In our tests on 61 crystals, our DFT code and VASP agreed within 0.05 eV on a centre and 1 point on a share nine times in ten, but another choice of orbitals often changes a share by 10 to 60% of itself, and typically moves a centre by 0.1 eV, or by 0.3 for an early metal's d and 0.7 for a metal's p."}, "notes": ["Our DFT code projects the states on free atoms' orbitals, made orthogonal by Löwdin's method, and our own script averages over energy, so counts and shares are approximate.", "A shell's centre is the mean energy of the middle 80% of its filled states, over all its element's atoms, and its marks are the means around their 10% and 90% points. Its count includes its share of the bonds, so a formally empty shell has one too.", "Energies are from the valence-band top, and states are counted down to −12 eV. A shell may have gaps between its marks, so its centre is a mean and needn't be a level. Weight in a distant band can pull a mark far out, and the centre too.", "The shares of the highest filled and the lowest empty state are means over any states that are degenerate with them. Those within 0.3 eV can differ, since a flatter band nearby can outweigh that state.", "The remaining notes are on the crystal's structure and ground state.", "The gap in r²SCAN+rVV10 is typically 20 to 30% too narrow, by our tests."], "caution": "Some of these results are doubtful; see the notes after them.", "structure": {"cell": {"a": 3.514, "c": 5.354}, "sites": [["Si", "1a", 0, 0, 0], ["P", "1b", "1/3", "2/3", 0.1764], ["F", "1a", 0, 0, 0.7015]], "relaxed_in": "r²SCAN+rVV10", "starting_structure": "a calculated one from the Alexandria database"}, "values": {"filled_shells": {"Si 3p": {"electrons_per_atom": 1.9, "centre_eV": -4.83, "lower_mark_eV": -10.6, "upper_mark_eV": -0.9}, "P 3p": {"electrons_per_atom": 3.7, "centre_eV": -2.2, "lower_mark_eV": -6.3, "upper_mark_eV": -0.4}, "F 2p": {"electrons_per_atom": 5.6, "centre_eV": -5.5, "lower_mark_eV": -7.5, "upper_mark_eV": -3.9}}, "shares_within_0.3_eV_of_the_valence_band_top_percent": {"P 3p": 73, "Si 3p": 11, "F 2p": 6, "the rest": 9}, "shares_within_0.3_eV_of_the_conduction_band_bottom_percent": {"Si 3p": 33, "P 3p": 15, "F 2p": 1, "the rest": 50}, "shares_of_the_highest_filled_state_percent": {"P 3p": 74, "F 2p": 9, "Si 3p": 7, "the rest": 9}, "shares_of_the_lowest_empty_state_percent": {"Si 3p": 32, "P 3p": 16, "F 2p": 1, "the rest": 51}}, "ground_state": {"method": "r²SCAN+rVV10", "program": "our DFT code", "energy_above_hull_meV_per_atom": 81, "magnetic_order": "none"}, "notes_on_the_results": {"notes": ["What a shell has below the lowest energy that is counted, as in the 2s bands of N, O and F, is left out, so its count can be short. That limit may run through a band here, so the marks and centres of Si 3p may depend on it.", "The rest of the states lies in shells that aren't named, such as most elements' outer s, or in no orbital, as between the atoms. At the conduction-band bottom it is so large that the named shells are a poor description."]}, "run_times": {"this_property": ["Our DFT code, r²SCAN+rVV10 single point with density of states (3 atoms, 320 k-points, 3,564-point k-mesh for the density of states): 16 s on 4 vCPUs (AMD EPYC)."]}}